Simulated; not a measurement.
{"film": "amorphous In–Ga–Zn oxide (In:Ga:Zn = 4:2:3)", "defect": "an added O₂ molecule", "series": "O₂ molecules in amorphous In–Ga–Zn oxide (In:Ga:Zn = 4:2:3), from site to site", "method": "Plane-wave PAW DFT in our DFT code, at the one k-point (¼, ¼, ¼) and at the film's own fixed lattice. r²SCAN found the structures, with the middle of a smooth cutoff at 330 eV in the searches and then at 540 eV. HSE06, DD-PBE0 and HISS are single points at those structures, at 510 eV. DD-PBE0 has 1/ε∞ = 0.267 of exact exchange, by the film's calculated ε∞, and HISS is a double range-separated hybrid. An even number of electrons was relaxed without spin, and then tested for a lower magnetic state in r²SCAN, but not in the hybrids. \"HSE06, relaxed\" is no single point, but has each structure converged again in HSE06. At each charge DFT relaxed starting structures about the site. Where a first round of those gave a form of the wanted sort, with an even number of electrons, a learned potential proposed more. The lowest form of that sort was taken, which needn't be the lowest in the cell. Where hops were searched, it then settled, step by step, into any lower minimum that it reaches with its charge kept, either over less than 0.2 eV or, if that minimum is no hop away, by a way no higher than its lowest hop. The film wasn't annealed about it. The two added O stay bonded: as a molecule at 0, a superoxide at −1 and a peroxide at −2. Unlike other even forms, the molecule was relaxed with spin, as a triplet, and has to keep at least 1.4 of its spin of 2 on its own atoms. Two separate added O may lie lower, and so may the charge −4, as two oxide ions. The first starts lay within about 3.5 Å of the chosen O, and were followed wherever they relaxed to. No dispersion correction was added, which would lower a molecule's energy in the film. Its turning and rattling are treated as harmonic vibrations, which is crude in a wide void. A formation energy has the Fermi level at the same method's conduction edge, counts O from ½O₂ at rest, and has Kumagai and Oba's correction for a charge's images. A level (q/q′) is the Fermi level at which those charges' lowest forms tie. Unless they say otherwise, levels are counted from the same method's conduction edge in the perfect cell, with its atoms at rest, so a positive one is in the band. The valence edge is that cell's highest filled level, and a level under it means that the holes would rather be in the band. Two charges' forms may lie at different places, and what is calculated from both then includes the energy of that move. The edges are from a 2×2×2 mesh through Γ. Electrons that spread over more than a quarter of the atoms are the band's, and give no value. Atoms' charges and spins, lengths and harmonic wavenumbers are r²SCAN's, the last with all but the defect's own atoms held. A free energy adds the ideal gases, those atoms' modes and an O₂'s spin states, less the chosen O's three modes for each O of the film that those atoms include or replace, and no other change in the film's vibrations or edges. To see whether the glass itself had relaxed, each of r²SCAN's forms was undone and relaxed, which can miss a gain. A form one hop away wasn't, and may include one. It's the end of a hop that was recorded, and others may end lower. In, Ga and Zn count as bonded to O, F or N within 2.65, 2.35 and 2.5 Å, and to Cl within 0.35 more. Two anions are bonded within 2.1 Å, or 2.3 with Cl. A metal's count of O leaves out an added O₂. Its bond to O is broken or made if it passes that length by 0.15 Å on both sides. Coordinates are in Å from the middle of the defect's anions, or from the O that has most of a lone hole, as are a form's distances to the chosen site and to other forms. The film's change leaves out any atom that is added or taken out, with its bonds.", "film's_making": "The film is modelled by 6 cubic, periodic and stoichiometric cells of 168 atoms, with no surface and no hydrogen of their own. A learned potential cooled each from a melt, at 10 K/ps from 1,900 to 700 K, at no pressure. 2 more of this film's cells were dropped for beginning to crystallise. r²SCAN relaxed the cells to zero pressure, though a cube keeps a shear stress of about 1 GPa, and aged them: it put a vacancy (neutral, and +2) or a proton at each O, or a hydride beside each metal atom, relaxed, undid that and relaxed again, and kept any form that was over 0.04 eV lower with no O–O or metal–metal bond. A wider search can still find lower ones. A sputtered or ALD film isn't made so, and its structure may differ.", "known_errors": "At 30 sites of ten such defects in three compositions, r²SCAN's search was repeated with up to twice the starts and other random shakes. Of their 55 forms, 51 kept their energy within 0.05 eV. The other four differed by 0.3 to 0.5 eV (20 to 35% of r²SCAN's mean gap), two each way, so a search can miss a lower form. In cells four times as large, relaxed again in r²SCAN at the lower cutoff and with no new search, 55 formation energies moved by 0.13 eV, and 39 levels by 0.12 (root mean squares; both about 9% of that gap). Those of charged added O, of two holes and of two trapped electrons moved by up to 0.5. At the same structures, 16 r²SCAN levels differed in VASP by 0.04 eV, and 47 formation energies by 0.08 (root mean squares; 3 and 6% of that gap). From each method's conduction edge, 27 two-electron levels of added O, and of N, F or Cl in an O's place, lay on average 0.60 eV higher in r²SCAN than in the RPA with G₀W₀'s edge, and 0.42 higher in HSE06 (20 and 14% of G₀W₀'s gap). DD-PBE0's and HISS's differed from the RPA's by 2 and 4% of it (root mean squares).", "lab_check": "No energy or level of this defect in an amorphous film was compared with a measurement, so those and their trends with composition are unchecked. We found no sound measured energy of a peroxide of In, Ga or Zn. In crystals, the enthalpies of making Li₂O₂, SrO₂ and BaO₂ from their metals' oxides and O₂ were compared with measured ones, at 298 K and with r²SCAN's harmonic modes. HSE06's were too high by 0.29 eV for each added O (a root mean square; 49% of their size), which misses our bar of 0.2 eV, DD-PBE0's by 49%, HISS's by 41% and r²SCAN's by 27%. HSE06's changes between metals were off by 17% of the measured changes, within our bar of 50%. HSE06's gap of amorphous InGaZnO₄ is 21% under measured ones, and DD-PBE0's and HISS's are 8 to 9% over.", "cell": {"atoms": "In32 Ga16 Zn24 O96", "side_Å": 12.93, "film's_density_g/cm³": 6.04}, "site": "cell 2, site 95, an O that was chosen beside its cell's widest void", "cell's_gap_eV": {"r²SCAN": 1.25, "HSE06": 2.36, "DD-PBE0": 3.23, "HISS": 3.31, "HSE06, relaxed": 2.39}, "calculated_static_permittivity_in_the_correction": 13.1, "charges": [{"charge": "0", "starting_structures": "28, of which 5 shared their charge with a band, or had another spin on the molecule", "it_is": "a triplet O₂ molecule", "bonds": ["O–O at 1.236 Å"], "its_anions": [{"atom": "O", "its_metals_(and_how_many_O_each_has)": "In at 2.51 Å (5 O), In at 2.64 Å (5 O)", "Bader_charge_e": -0.2, "spin": 0.72}, {"atom": "O", "its_metals_(and_how_many_O_each_has)": "none", "Bader_charge_e": -0.04, "spin": 0.95}], "from_the_chosen_site_Å": 1.75, "film's_change": {"furthest_move": "O by 0.59 Å", "move_over_0.5_Å": "3 O"}, "atoms_within_3.5_Å_xyz": "O 0.57 -0.11 -0.21; O -0.57 0.11 0.21; O -0.81 1.89 -1.18; O 0.87 1.03 2.27; O 0.10 -2.47 0.98; In 0.38 -2.44 -1.13; In 0.90 -1.10 2.35; In 0.11 0.78 -2.65; Zn 0.37 3.02 -0.24; O 0.42 -1.24 -2.90; O -1.83 -2.26 -1.29; Ga -0.65 2.05 2.45; O 2.48 -2.05 -1.02; O -2.78 -1.47 1.34; Ga -3.14 -1.30 -0.46", "its_own_atoms'_wavenumbers_cm⁻¹": [1359, 291, 257, 186, 164, 100], "formation_energy_eV": {"r²SCAN": 1.32, "HSE06": 1.92, "DD-PBE0": 1.91, "HISS": 1.95, "HSE06, relaxed": 1.86}, "to_add_for_a_free_energy_eV": {"against": "0.2 bar of O₂", "100 °C": 0.66}}, {"charge": "−1", "starting_structures": "14, of which 2 shared their charge with a band, or had another spin on the molecule", "it_is": "a superoxide ion", "bonds": ["O–O at 1.340 Å"], "its_anions": [{"atom": "O", "its_metals_(and_how_many_O_each_has)": "In at 2.29 Å (5 O), In at 2.56 Å (5 O), In at 2.59 Å (5 O)", "Bader_charge_e": -0.51, "spin": 0.32}, {"atom": "O", "its_metals_(and_how_many_O_each_has)": "none", "Bader_charge_e": -0.33, "spin": 0.57}], "from_the_chosen_site_Å": 1.76, "film's_change": {"furthest_move": "O by 0.74 Å", "move_over_0.5_Å": "3 O"}, "atoms_within_3.5_Å_xyz": "O 0.61 -0.14 -0.25; O -0.61 0.14 0.25; O -0.47 2.10 -1.38; In 0.68 -2.25 -1.15; In 1.19 -0.95 2.14; O 0.45 -2.52 0.98; O 1.22 1.16 2.21; In 0.44 0.78 -2.63; Ga -2.72 -1.11 -0.49; O -1.51 -2.18 -1.35; Ga -0.37 2.08 2.31; Zn 0.73 3.05 -0.32; O -2.54 -1.42 1.34; O 0.82 -1.20 -3.02; O -2.14 1.48 2.18; Zn -2.34 2.24 -1.12; O -0.64 -0.76 3.28; O -3.17 0.49 -1.35", "its_own_atoms'_wavenumbers_cm⁻¹": [1111, 365, 263, 209, 205, 153], "highest_filled_Kohn–Sham_level,_where_it's_over_the_valence_edge_and_lies_at_the_defect,_from_the_conduction_edge_eV": {"r²SCAN": -0.54, "HSE06": -1.77, "DD-PBE0": -2.65, "HISS": -2.9, "HSE06, relaxed": -1.57}, "formation_energy_eV": {"r²SCAN": 0.84, "HSE06": 1.17, "DD-PBE0": 0.78, "HISS": 0.69, "HSE06, relaxed": 1.12}, "of_which_the_images'_correction_in_r²SCAN_eV": 0.09, "to_add_for_a_free_energy_eV": {"against": "0.2 bar of O₂", "100 °C": 0.69}}, {"charge": "−2", "starting_structures": "40", "it_is": "a peroxide ion", "bonds": ["O–O at 1.475 Å"], "its_anions": [{"atom": "O", "its_metals_(and_how_many_O_each_has)": "In at 2.21 Å (5 O), In at 2.21 Å (5 O)", "Bader_charge_e": -0.72}, {"atom": "O", "its_metals_(and_how_many_O_each_has)": "Zn at 2.13 Å (3 O), In at 2.27 Å (5 O)", "Bader_charge_e": -0.71}], "from_the_chosen_site_Å": 1.64, "film's_change": {"furthest_move": "O by 1.08 Å", "move_over_0.5_Å": "4 O", "bonds_broken": "1 Zn–O", "bonds_made": "1 Zn–O"}, "its_own_atoms'_wavenumbers_cm⁻¹": [867, 504, 381, 356, 268, 184], "highest_filled_Kohn–Sham_level,_where_it's_over_the_valence_edge_and_lies_at_the_defect,_from_the_conduction_edge_eV": {"r²SCAN": -0.37, "HSE06": -1.47, "DD-PBE0": -2.34, "HISS": -2.48, "HSE06, relaxed": -1.34}, "formation_energy_eV": {"r²SCAN": 0.83, "HSE06": 1.0, "DD-PBE0": 0.25, "HISS": 0.13, "HSE06, relaxed": 0.9}, "of_which_the_images'_correction_in_r²SCAN_eV": 0.41, "to_add_for_a_free_energy_eV": {"against": "0.2 bar of O₂", "100 °C": 0.76}}], "between_the_charges'_forms_in_r²SCAN_Å": {"0 and −1": 0.3, "0 and −2": 0.1, "−1 and −2": 0.3}, "levels_from_the_conduction_edge_eV": {"(0/−2)": {"r²SCAN": -0.24, "HSE06": -0.46, "DD-PBE0": -0.83, "HISS": -0.91, "HSE06, relaxed": -0.48}, "(0/−1)": {"r²SCAN": -0.48, "HSE06": -0.76, "DD-PBE0": -1.13, "HISS": -1.26, "HSE06, relaxed": -0.73}, "(−1/−2)": {"r²SCAN": -0.01, "HSE06": -0.17, "DD-PBE0": -0.53, "HISS": -0.56, "HSE06, relaxed": -0.22}}, "correlation_energy_U,_the_second_electron's_level_less_the_first's_eV": {"r²SCAN": 0.47, "HSE06": 0.59, "DD-PBE0": 0.6, "HISS": 0.7, "HSE06, relaxed": 0.51}, "stablest_of_these_charges_at_the_conduction_edge,_before_any_hop": {"r²SCAN": "−2", "HSE06": "−2", "DD-PBE0": "−2", "HISS": "−2", "HSE06, relaxed": "−2"}, "those_methods_agree_on_it": true, "note_on_the_runs": "A run of rough relaxations has up to four, with the time of all and the steps of the longest.", "run_times": ["rough r²SCAN relaxations of a search, in our DFT code, 8 runs (168 to 170 atoms): 41 to 2,701 s each on 8 vCPUs (AMD EPYC, Intel Xeon).", "rough r²SCAN relaxations of a search, in our DFT code, 28 runs (168 to 170 atoms): 100 to 2,223 s each on 4 vCPUs (AMD EPYC, Intel Xeon).", "relaxations with a learned potential, and not DFT, 2 runs (170 atoms): 4 to 11 s each on one shared H100.", "r²SCAN relaxation and single point, in our DFT code (170 atoms): 1,163 s on 16 vCPUs (Intel Xeon).", "single points in HSE06, DD-PBE0, HISS, with the search for lower states, in our DFT code, 3 runs (170 atoms): 44 to 389 s each on one H100.", "HSE06 relaxation and single point, in our DFT code, 3 runs (170 atoms): 38 to 67 s each on one H100.", "r²SCAN force constants by finite differences, in our DFT code, 4 runs (168 to 170 atoms): 291 to 1,705 s each on 8 vCPUs (AMD EPYC, Intel Xeon).", "r²SCAN relaxation and single point, in our DFT code, 3 runs (168 to 170 atoms): 190 to 302 s each on 8 vCPUs (AMD EPYC, Intel Xeon).", "the molecule O₂ in each method, in our DFT code (2 atoms): 291 s on 8 vCPUs (AMD EPYC).", "single points in HSE06, DD-PBE0, HISS, with the search for lower states, in our DFT code (168 atoms): 38 s on one H200.", "HSE06 relaxation and single point, in our DFT code (168 atoms): 31 s on one H200.", "single points in r²SCAN, HSE06, DD-PBE0, HISS, with the search for lower states, in our DFT code (168 atoms): 125 s on one H200.", "single points in HSE06, with the search for lower states, in our DFT code (168 atoms): 36 s on one H200."]}